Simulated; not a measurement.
{"subject": "A step of wet etching: the Ge–Ge bond of GeH₂(GeH₃)–GeH₃, attacked in water by HF₂⁻, with 2 further water molecules", "context": "The cluster is a free molecule that stands for one site of germanium, with no lattice to hold it. The etchant is met in buffered and dilute HF. Clusters and etchants are crossed systematically, so this needn't be a workable etch, and one step's rate isn't a film's etch rate.", "cluster_smiles": "[GeH3][GeH2:1][GeH3:2]", "etchant_smiles": "[F-:3].F", "numbered_atoms": "1 is the centre, 2 leaves it, and 3 or an atom like it attacks. Protons on N, O, S and halogens are free to move, so the names are of the starting forms.", "total_charge": -1, "method": {"search": "A learned potential (OrbMol-v2), with a correction for the solvent that we fitted to DFT, searched at random for the complexes, intermediates and saddles, with protons passing directly or by way of the other molecules. It kept only paths on which the named etchant breaks the named bond, though a water may bind the centre too, and which leave the cluster's other bonds whole. So an attack by another of the molecules, on another bond or on a capping group may be faster. Most of that search ran on a quicker network that we taught to copy the potential, which then refined the lowest. All structures are closed shells, so no path by way of radicals, or of the solid's own electrons and holes, was searched.", "structures_and_vibrations": "B3LYP-D4 in PySCF, in a C-PCM continuum of water with SMD's radii (but at least 2 Å for metals), then converged the lowest candidates, followed each saddle downhill to both its ends by relaxations in short steps, and gave the vibrations, by differences of its forces. Its basis is def2-SVP on H to F, and def2-TZVP on heavier atoms without the main groups' f functions, with diffuse functions on N, chalcogens and halogens. Every structure, vibration and energy here is from DFT or beyond. ", "energies": "Final energies are single points by PySCF, in the def2-TZVPD basis with density fitting, in SMD's continuum of water at 25 °C, with SMD18's radii for Br and I and at least 2 Å for each metal. Elements past Kr have def2's scalar-relativistic core potentials, and there is no other relativity, no spin–orbit coupling and no counterpoise correction. The second continuum is C-PCM, with 1.2 times the van der Waals radii (1.32 Å for H, and at least 2.4 Å for metals) and no surface tensions. The values in a vacuum are on the same structures. There most ions with two or more negative charges don't bind their last electrons, which only the basis holds in. CCSD(T) is a composite estimate of its basis limit in a vacuum, with ωB97M-V's solvation energy added: Hartree–Fock in quadruple zeta, MP2's correlation extrapolated from triple and quadruple zeta (both by PySCF), and Psi4's DLPNO-CCSD(T) less its local MP2 in triple zeta, with its normal cut-offs, but for a tight one on pairs and looser ones on triples. The bases are jun-cc-pV(n+d)Z for H, B to F and Al to Cl, cc-pwCVnZ for the d block, and aug-cc-pwCVnZ less its highest diffuse shell for the heavier p block, with core potentials from Cu on. The d block's outer cores and the heavier p block's d shells are correlated, and other cores are frozen. On 14 small reactions of ours, the local approximation was 0.014 eV (0.6% of their mean size) from canonical CCSD(T) on average, and at most 0.04 eV (3%), and bound every complex a little too weakly.", "charges_and_bond_orders": "Charges, Wiberg's bond orders (both in intrinsic atomic orbitals) and frontier levels are ωB97M-V's in SMD. Atoms are numbered by their lines in that point's own structure, and angles are in degrees.", "free_energies": "A free energy adds to each method's energy the zero-point and thermal terms of a rigid rotor and harmonic oscillator, with Grimme's free-rotor entropy for soft modes, at 1 mol/L. Each state is the lowest arrangement that was found for it, with no symmetry number or entropy of conformers, so values are for one bond. Changes of conformer and of hydrogen bonds, the moves of protons away from an intermediate's centre or within the reactants' and products' complexes, and a metal's uptake of water are all taken to be fast.", "barriers_and_rates": "The barrier is the largest rise in free energy along the path, from the separate reactants, their complex, or any intermediate that is reached before that rise's top. B3LYP-D4, with estimated thermal terms, judges which minima off the path are so reached. But where such a minimum seemed deep enough to raise the barrier, and its way in lay within about 30 kJ/mol of that top, ωB97M-V at 25 °C settles it for all methods. Every method's barrier is along the path that is lowest by ωB97M-V, which needn't be its own lowest. Rates are Eyring's, with no tunnelling or recrossing. The continuum is that of pure water at 25 °C at every temperature, which is a rough stand-in for a hot or concentrated bath, and its own entropy is counted in the energy. Bringing molecules together costs a gas's entropy here, so a barrier from the separate reactants probably grows too fast with temperature, by roughly 15 kJ/mol in 100 K, and these rates give no reliable activation energy."}, "known_errors": "These calculations missed their check against measurements, in every method. On 31 measured rates of molecules in water, ωB97M-V's barriers are 13 kJ/mol (17%) off on average, which is over a hundredfold in rate. It orders 49 of 53 clearly different pairs of molecules' rates rightly, but its differences are about as far off as the measured ones are large. Against 19 etch rates of Si, Ge and their compounds, each taken as one site's barrier, it's 27 kJ/mol (30%) off, and orders only 16 of 21 clear pairs rightly, so it doesn't predict selectivities. Its 22 activation energies are 30 kJ/mol (51%) too low on average. No molecule tested an oxidation, fluoride's attack on Si, or any bond of Si or Ge but Si–O, and nothing tested HfO₂, ZrO₂, a low-k film or any III–V compound but AlN. For bonds of Ge, ωB97M-V rightly makes SiGe slower than Si in TMAH, but with a barrier 40 kJ/mol (46%) too high. That of Ge in H₂O₂ is 57 (83%) too high, which wrongly makes it slower than Si there, though it really etches far faster. In our own tests, three new searches in place of the one, with an earlier and less thorough way of following them up, moved 102 barriers by 4 kJ/mol (6%) on average, 13 of them by over 10, and by at most 26. Converging and vibrating the structures again in a triple-zeta basis on every atom moved 21 smaller cases' barriers by 1.2 kJ/mol (1.4%) on average, and by at most 4. The forces leave out the grid's response. Adding it, on a finer grid, moved 34 structures' free energies by 0.3 kJ/mol on average (0.4% of a typical barrier), and by at most 3.", "separate_reactants": {"about": "The zero of every level is the cluster alone at 1 mol/L, and the etchant together with its waters at 1 mol/L, each in the continuum. The etchant's waters are arranged as in a further search, for forms with fewer hydrogen bonds, whose softer vibrations lower the free energy. ", "cluster": {"centre": "Ge2", "centre's_charge": 0.15, "centre's_neighbours": [{"atoms": "Ge2–Ge3", "group": "GeH₃, which leaves", "length_ang": 2.437, "bond_order": 0.99, "charge": 0.28}, {"atoms": "Ge2–Ge1", "group": "GeH₃", "length_ang": 2.437, "bond_order": 0.99, "charge": 0.28, "angle_from_the_leaving_atom": 111}, {"atoms": "Ge2–H7", "group": "H", "length_ang": 1.546, "bond_order": 0.97, "charge": -0.08, "angle_from_the_leaving_atom": 110}, {"atoms": "Ge2–H8", "group": "H", "length_ang": 1.546, "bond_order": 0.97, "charge": -0.08, "angle_from_the_leaving_atom": 110}], "highest_filled_eV": -9.348, "lowest_empty_eV": 1.337}, "etchant_with_its_waters": {"molecules": "HF₂⁻ + 2 H₂O", "highest_filled_eV": -11.267, "imaginary_modes_counted_as_real_per_cm": ["16i", "4i"]}}, "mechanism": "direct: no adduct of the new group was found to lie on the path", "lowest_path_found": [{"point": "the reactants' complex", "molecules": "Ge₃H₈ + HF₂⁻ + 2 H₂O", "free_energy_at_25_C_kJ_per_mol": {"ωB97M-V": 38.2, "PBE0-D3(BJ)": 38.5, "r²SCAN-D4": 34.8, "LC-ωPBE-D3(BJ)": 39.7, "ωB97M-V in C-PCM": 46.5}, "energy_without_thermal_terms_by_ωB97M-V_kJ_per_mol": -24.1, "centre": "Ge2", "centre's_charge": 0.14, "centre's_neighbours": [{"atoms": "Ge2–Ge3", "group": "GeH₃, which leaves", "length_ang": 2.435, "bond_order": 1.0, "charge": 0.27}, {"atoms": "Ge2–Ge1", "group": "GeH₃", "length_ang": 2.435, "bond_order": 1.0, "charge": 0.27, "angle_from_the_leaving_atom": 111}, {"atoms": "Ge2–H11", "group": "H", "length_ang": 1.547, "bond_order": 0.97, "charge": -0.08, "angle_from_the_leaving_atom": 109}, {"atoms": "Ge2–H12", "group": "H", "length_ang": 1.542, "bond_order": 0.97, "charge": -0.08, "angle_from_the_leaving_atom": 110}]}, {"point": "saddle 1", "what": "Between the two ends of its descents, Ge2–F4 forms, Ge2–F5 forms, Ge2–Ge3 breaks and H16 moves from F4 to Ge3.", "unstable_mode_per_cm": "35i", "that_mode_mostly_changes": ["Ge2–F4", "Ge2–Ge3"], "free_energy_at_25_C_kJ_per_mol": {"ωB97M-V": 155.1, "PBE0-D3(BJ)": 164.8, "r²SCAN-D4": 157.2, "LC-ωPBE-D3(BJ)": 174.2, "ωB97M-V in C-PCM": 160.9}, "energy_without_thermal_terms_by_ωB97M-V_kJ_per_mol": 99.1, "centre": "Ge2", "centre's_charge": 0.72, "centre's_neighbours": [{"atoms": "Ge2–Ge3", "group": "GeH₃, which leaves", "length_ang": 3.855, "bond_order": 0.03, "charge": -0.26}, {"atoms": "Ge2–Ge1", "group": "GeH₃", "length_ang": 2.437, "bond_order": 0.97, "charge": 0.27, "angle_from_the_leaving_atom": 86}, {"atoms": "Ge2–F4", "group": "FH", "length_ang": 3.331, "bond_order": 0, "charge": -0.59, "hydrogen_bonds_accepted": 0, "angle_from_the_leaving_atom": 50}, {"atoms": "Ge2–F5", "group": "F", "length_ang": 1.842, "bond_order": 0.55, "charge": -0.6, "hydrogen_bonds_accepted": 1, "angle_from_the_leaving_atom": 149}, {"atoms": "Ge2–H11", "group": "H", "length_ang": 1.537, "bond_order": 0.95, "charge": -0.08, "angle_from_the_leaving_atom": 101}, {"atoms": "Ge2–H12", "group": "H", "length_ang": 1.535, "bond_order": 0.94, "charge": -0.09, "angle_from_the_leaving_atom": 50}], "other_changing_bonds": [{"atoms": "Ge3–H16", "length_ang": 2.043, "bond_order": 0.35}, {"atoms": "F4–H16", "length_ang": 1.032, "bond_order": 0.52}]}, {"point": "the products' complex", "molecules": "Ge₂H₅F₂⁻ + GeH₄ + 2 H₂O", "free_energy_at_25_C_kJ_per_mol": {"ωB97M-V": 38.9, "PBE0-D3(BJ)": 60.8, "r²SCAN-D4": 46.4, "LC-ωPBE-D3(BJ)": 48.5, "ωB97M-V in C-PCM": 47.7}, "energy_without_thermal_terms_by_ωB97M-V_kJ_per_mol": -15.9, "centre": "Ge2", "centre's_charge": 0.76, "centre's_neighbours": [{"atoms": "Ge2–Ge3", "group": "GeH₄, which leaves", "length_ang": 4.211, "bond_order": 0, "charge": 0.39}, {"atoms": "Ge2–Ge1", "group": "GeH₃", "length_ang": 2.431, "bond_order": 0.97, "charge": 0.24}, {"atoms": "Ge2–F4", "group": "F", "length_ang": 1.997, "bond_order": 0.36, "charge": -0.67, "hydrogen_bonds_accepted": 1}, {"atoms": "Ge2–F5", "group": "F", "length_ang": 2.023, "bond_order": 0.34, "charge": -0.68, "hydrogen_bonds_accepted": 1}, {"atoms": "Ge2–H11", "group": "H", "length_ang": 1.536, "bond_order": 0.93, "charge": -0.12}, {"atoms": "Ge2–H12", "group": "H", "length_ang": 1.537, "bond_order": 0.94, "charge": -0.11}]}], "barrier": {"at_25_C_kJ_per_mol": {"ωB97M-V": 155.1, "PBE0-D3(BJ)": 164.8, "r²SCAN-D4": 157.2, "LC-ωPBE-D3(BJ)": 174.2, "ωB97M-V in C-PCM": 160.9}, "range_over_the_methods_kJ_per_mol": 19.1, "that_range_as_percent_of_ωB97M-V's_barrier": 12, "by_ωB97M-V_it_runs": "from the separate reactants to saddle 1", "its_parts_by_ωB97M-V_kJ_per_mol": {"energy_in_a_vacuum": 50.3, "the_continuum": 48.9, "zero_point_energy": 0.0, "thermal_enthalpy": 0.8, "minus_T_times_entropy": 55.2}, "the_same_rise_by_the_structures'_B3LYP-D4_kJ_per_mol": 171.4}, "rates": [{"celsius": 25, "barrier_by_ωB97M-V_kJ_per_mol": 155.1, "log10_of_the_rate_per_second_with_1_mol_per_L_of_etchant": {"ωB97M-V": -14.4, "PBE0-D3(BJ)": -16.1, "r²SCAN-D4": -14.8, "LC-ωPBE-D3(BJ)": -17.7, "ωB97M-V in C-PCM": -15.4}, "log10_of_the_dilute_rate_constant_from_the_separate_reactants_by_ωB97M-V_L_per_mol_s": -14.4}, {"celsius": 80, "barrier_by_ωB97M-V_kJ_per_mol": 165.3, "log10_of_the_rate_per_second_with_1_mol_per_L_of_etchant": {"ωB97M-V": -11.6, "PBE0-D3(BJ)": -13.0, "r²SCAN-D4": -11.9, "LC-ωPBE-D3(BJ)": -14.4, "ωB97M-V in C-PCM": -12.4}}], "net_reaction": {"about": "That bond's reaction with the neutral reagent, between separate molecules in the continuum with no explicit water, each at 1 mol/L but for water, which is pure. Against eight measured equilibria, ωB97M-V's net reactions are 28 kJ/mol (109%) too favourable for the four in which HF replaces a borate's OH, and 6 (47%) off on average for the rest. Against the NBS tables (Wagman et al., J. Phys. Chem. Ref. Data 11, Suppl. 2, 1982), ωB97M-V in SMD hydrates a lone HF 14 kJ/mol (43%) too weakly, and a water 4 kJ/mol (16%) too strongly, which by itself makes the side with HF too high.", "smiles": "F + [GeH3][GeH2][GeH3] >> [F][GeH2][GeH3] + [GeH4]", "free_energy_at_25_C_kJ_per_mol": {"ωB97M-V": -25.9, "PBE0-D3(BJ)": -11.1, "r²SCAN-D4": -23.6, "LC-ωPBE-D3(BJ)": -20.6, "CCSD(T)": -14.6, "ωB97M-V in C-PCM": -20.6}, "energy_without_thermal_terms_by_ωB97M-V_kJ_per_mol": -13.9}, "other_saddles_or_held_points": {"about": "These are the structures' own B3LYP-D4 energies, with no thermal terms, above the reactants' complex. None is on the paths above.", "list": [{"between": ["the products' complex", "an intermediate with the bond broken and a new group on the centre"], "is_a_saddle": true, "energy_kJ_per_mol": 125.3, "changing_bonds_ang": ["Ge–O 2.53", "Ge–H 1.88", "F–H 1.14"]}, {"between": ["the reactants' complex", "an intermediate with the bond broken and a new group on the centre"], "is_a_saddle": false, "energy_kJ_per_mol": 137.4, "changing_bonds_ang": ["Ge–Ge 4.00"]}]}, "starts_in_the_search": 9726, "series": ["Ge–GeH₃, with H or GeH₃ on the centre, in which what changes is the number of GeH₃ groups on the centre", "Ge(GeH₃)–GeH₃, with H or OH on the centre, in which what changes is the number of OH groups on the centre", "Ge(GeH₃)–GeH₃, with H or F on the centre, in which what changes is the number of F groups on the centre", "MH₂ with two M′H₃ groups, one of which leaves, in which what changes is the elements M and M′", "GeH₂(GeH₃)–GeH₃ with each etchant"], "structures_ang": {"the separate cluster": ["Ge 0.078 -1.775 1.013", "Ge -0.942 0.286 0.205", "Ge 0.616 1.564 -1.163", "H 1.325 -1.458 1.865", "H -0.905 -2.591 1.881", "H 0.518 -2.656 -0.175", "H -2.202 -0.053 -0.624", "H -1.400 1.145 1.406", "H -0.028 2.865 -1.689", "H 1.074 0.728 -2.376", "H 1.867 1.945 -0.344"], "the reactants' complex": ["Ge 2.107 -1.574 -0.007", "Ge 1.470 0.674 -0.693", "Ge -0.021 0.618 -2.618", "F -1.476 2.079 2.414", "F -2.464 1.425 0.458", "O -0.408 -0.437 2.852", "O -1.781 -1.153 0.480", "H 2.800 -1.573 1.372", "H 3.086 -2.181 -1.035", "H 0.874 -2.498 0.073", "H 2.745 1.467 -1.066", "H 0.796 1.419 0.477", "H -0.644 2.003 -2.892", "H 0.757 0.185 -3.879", "H -1.167 -0.391 -2.398", "H -1.964 1.779 1.451", "H -0.705 0.496 2.812", "H -0.818 -0.826 2.050", "H -1.133 -1.303 -0.226", "H -2.055 -0.209 0.375"], "saddle 1": ["Ge 0.256 -1.325 -1.606", "Ge -1.284 -1.086 0.267", "Ge 1.782 0.158 2.244", "F 1.389 -2.756 1.347", "F -2.886 -0.701 -0.556", "O 0.208 2.287 -0.992", "O -2.534 1.944 -1.506", "H 0.472 -2.821 -1.898", "H 1.602 -0.656 -1.294", "H -0.390 -0.651 -2.831", "H -1.648 -2.357 1.051", "H -1.132 0.135 1.185", "H 0.889 0.800 3.386", "H 1.591 1.321 1.176", "H 3.193 0.639 2.793", "H 1.520 -1.780 1.653", "H 0.597 1.902 -0.183", "H 0.714 1.880 -1.713", "H -2.762 1.039 -1.226", "H -1.578 2.029 -1.296"], "the products' complex": ["Ge 0.382 0.708 -2.024", "Ge 0.949 -1.353 -0.865", "Ge -1.049 0.695 2.224", "F 2.510 -0.544 0.081", "F -0.603 -2.250 -1.803", "O -2.950 -1.494 -0.842", "O 2.599 1.789 1.331", "H -1.116 1.026 -1.853", "H 0.654 0.539 -3.536", "H 1.200 1.915 -1.522", "H 0.315 -1.715 0.486", "H 1.893 -2.381 -1.509", "H -1.604 1.744 3.206", "H 0.087 -0.090 2.900", "H -0.518 1.401 0.968", "H -2.072 -1.775 -1.201", "H -2.180 -0.275 1.836", "H -2.733 -0.995 -0.040", "H 1.694 2.133 1.304", "H 2.542 0.922 0.858"]}, "run_times": ["search by a learned potential (OrbMol-v2) plus a model of solvation, 3 runs (9 to 20 atoms): 83 to 1,037 s each on 16 vCPUs (AMD EPYC).", "convergence of saddles, with the descents to their ends, by B3LYP-D4 in C-PCM water, in PySCF, 8 runs (20 atoms): 472 to 1,933 s each on 8 vCPUs (AMD EPYC).", "relaxation of the lowest candidates by B3LYP-D4 in C-PCM water, in PySCF, 2 runs (20 atoms): 380 to 424 s each on 8 vCPUs (AMD EPYC).", "vibrations by B3LYP-D4 in C-PCM water, in PySCF, 3 runs (20 atoms): 361 to 758 s each on 16 vCPUs (AMD EPYC, Intel Xeon).", "def2-TZVPD single points in PySCF, in four functionals in SMD water, and in ωB97M-V also in C-PCM and a vacuum, 9 runs (2 to 20 atoms): 11 to 623 s each on 4 vCPUs (AMD EPYC, Intel Xeon).", "relaxation of the lowest candidates by B3LYP-D4 in C-PCM water, in PySCF, 5 runs (2 to 11 atoms): 12 to 82 s each on 4 vCPUs (AMD EPYC).", "vibrations by B3LYP-D4 in C-PCM water, in PySCF, 5 runs (2 to 11 atoms): 7 to 227 s each on 4 vCPUs (AMD EPYC).", "search by a learned potential (OrbMol-v2) plus a model of solvation, 3 runs (2 to 8 atoms): 11 to 151 s each on 4 vCPUs (AMD EPYC)."]}